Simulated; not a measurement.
{"formula": "K3CdMn2F9", "space_group": "P-3m1", "property": "effective masses", "method": {"name": "r²SCAN+U without spin–orbit coupling or phonons, as the bare bands' conductivity masses, averaged over each edge's carriers at 300 K", "program": "The DFT code and BoltzTraP2 26.3.1"}, "notes": ["A carrier's mass is the harmonic mean over directions.", "The distance to the next band is the least at one k-point, among the states within 0.1 eV of the edge.", "The moments are held in their order, which a real crystal may have lost at 300 K. Another order, even of nearly the same energy, can halve or double a heavy mass.", "Values are capped at 50 mₑ. A heavier mass is only rough, and the interpolation's noise can make it far too light.", "These masses can depend strongly on the U, and with the same U two codes differed by a quarter in one of our tests. Real carriers in such a crystal may hop as small polarons, which are left out.", "The remaining notes are on the crystal's structure and ground state.", "In our tests on five chlorides and bromides, the gap in r²SCAN with a U was up to 1.5 eV too narrow. We have tested no fluoride, whose gap may be several eV too narrow.", "r²SCAN+U can choose the wrong magnetic order, or give one to a crystal that really has none."], "caution": "Some of these results are doubtful; see the notes after them.", "values": {"electron_mass_mₑ": 0.56, "electron_masses_by_direction_mₑ": {"in the ab plane": 0.54, "along c": 0.58}, "electron_density_of_states_mass_mₑ": 0.55, "effective_density_of_conduction_states_at_300_K_per_cm3": 1e+19, "conduction_bottom_at": "Γ", "distance_to_the_next_conduction_band_of_its_spin_eV": 2.42, "hole_mass_mₑ": 23, "hole_masses_by_direction_mₑ": {"in the ab plane": 16, "along c": "over 50"}, "hole_density_of_states_mass_mₑ": 31, "effective_density_of_valence_states_at_300_K_per_cm3": 4.2e+21, "valence_top_at": "L", "distance_to_the_next_valence_band_of_its_spin_eV": 0.0}, "structure": {"cell": {"a": 6.017, "c": 7.381}, "sites": [["K", "1a", 0, 0, 0], ["K", "2d", "1/3", "2/3", 0.3316], ["Cd", "1b", 0, 0, 0.5], ["Mn", "2d", "1/3", "2/3", 0.8397], ["F", "3e", 0.5, 0, 0], ["F", "6i", 0.1709, 0.8291, 0.674]], "relaxed_in": "r²SCAN+U (U = 1.7 eV on Mn)", "starting_structure": "a calculated one from the Alexandria database"}, "ground_state": {"method": "r²SCAN+U", "program": "dft", "energy_above_hull_meV_per_atom": 11, "magnetic_order": "antiferromagnetic"}, "notes_on_the_results": {"notes": ["The valence band comes within 0.02 eV of its top at Γ too.", "Holes, whose edge lies at L: 16.1 mₑ in the ab plane and 120 along c, with a harmonic mean of 22.6. Their band comes within 0.02 eV of that edge at Γ, where the gap counts as direct. Their density-of-states mass, with all bands and valleys, is 30.6 mₑ. At the edge's own wavevector, the next band of its spin lies 0.32 eV lower. Among the states within 0.1 eV of the edge, that vertical distance falls to zero."], "on_the_method": {"known_error": "We have no test on magnets or on bands as narrow as its holes', whose masses depend strongly on the functional and the U, and whose real carriers often hop as small polarons."}}, "run_times": {"this_property": ["r²SCAN+U single point with band energies, 5 runs (15 atoms, 144 k-points, spin-polarised): from 12 s (bands at 69 k-points) to 52 s (bands at 163 k-points) on 16 vCPUs, summing to 2.5 min.", "BoltzTraP2, band interpolation and Boltzmann transport (15 atoms, 6 bands, 238 irreducible k-points): 6 s on 4 vCPUs (AMD EPYC).", "Together these used 40 vCPU-minutes."]}}